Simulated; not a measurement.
{"formula": "VO(SO4)·3H2O", "space_group": "P2_1/c", "property": "magnetic ordering temperature, exchange couplings and magnons", "method": {"name": "r²SCAN+U+rVV10 (U = 1 eV on V) fit to collinear orders' energies, with a classical Monte Carlo", "program": "The DFT code and UppASD 6.0.2", "known_error": "On oxides and fluorides with a U it was mostly too low, and came within a quarter of the measured ordering temperature for 7 of 9 in our first test but only 1 of 11 in a second, where it gave 0.1 to 2 times the measured one, and it was far too high for a ferromagnetic iodide."}, "notes": ["These values belong to the calculated collinear order, which may well not be the real one, and another order would have others.", "The couplings are from the energies of collinear orders, with the relaxed crystal held. 14 runs were made, in cells of up to 128 atoms. The k-meshes have 12 to 24 points.", "The Curie–Weiss temperature is much rougher than an ordering temperature, and can have the wrong sign where couplings compete.", "A coupling's neighbours are the number of such pairs that an atom of its first site has, on average.", "With the same couplings, quantum spins S would have mean-field and Curie–Weiss temperatures (S + 1)/S times as large as these classical ones.", "With a U the couplings and magnons may still be too strong. Classical spins order too low, which can hide that in the temperature.", "The remaining notes are on the crystal's structure and ground state.", "r²SCAN+U+rVV10 can choose the wrong magnetic order, or give one to a crystal that really has none.", "A U can give moments to a compound with one d electron that really has none, as it does the metal SrVO₃, and VO₂, whose ions really pair."], "caution": "Some of these results are doubtful; see the notes after them.", "values": {"curie_temperature_K": 0.31, "mean_field_temperature_K": 0.84, "curie_weiss_temperature_K": 0.84, "model_keeps_the_order": true, "magnon_bandwidth_meV": 0.81, "spin_wave_stiffness_meV_Å2": 0.94, "exchange_stiffness_pJ_per_m": 0.0, "mean_spins_with_what_they_induce_μB": {"V": 1.0}, "chief_couplings": [{"pair": "V–V", "distance_Å": 4.69, "neighbours": 1, "J_meV": 0.16}, {"pair": "V–V", "distance_Å": 5.79, "neighbours": 2, "J_meV": 0.01}, {"pair": "V–V", "distance_Å": 5.97, "neighbours": 2, "J_meV": 0.01}, {"pair": "V–V", "distance_Å": 7.28, "neighbours": 2, "J_meV": 0.01}]}, "structure": {"cell": {"a": 7.283, "b": 7.296, "c": 12.02, "beta": 108.91}, "sites": [["V", "4e", 0.1937, 0.2217, 0.1257], ["H", "4e", 0.0272, 0.0134, 0.3774], ["H", "4e", 0.1489, 0.5237, 0.2431], ["H", "4e", 0.3135, 0.5156, 0.0209], ["H", "4e", 0.3279, 0.1544, 0.4449], ["H", "4e", 0.4325, 0.7583, 0.3239], ["H", "4e", 0.4831, 0.7136, 0.7074], ["S", "4e", 0.261, 0.6403, 0.488], ["O", "4e", 0.0688, 0.6955, 0.4961], ["O", "4e", 0.1035, 0.0335, 0.6649], ["O", "4e", 0.1783, 0.0942, 0.2287], ["O", "4e", 0.2449, 0.096, 0.4836], ["O", "4e", 0.2612, 0.6492, 0.3664], ["O", "4e", 0.3058, 0.049, 0.0339], ["O", "4e", 0.4088, 0.7334, 0.0634], ["O", "4e", 0.4699, 0.1877, 0.7073]], "relaxed_in": "r²SCAN+U+rVV10 (U = 1 eV on V)", "starting_structure": "a measured one from the Crystallography Open Database"}, "ground_state": {"method": "r²SCAN+U+rVV10", "program": "dft", "energy_above_hull_meV_per_atom": 2, "magnetic_order": "ferromagnetic", "kind_of_order_is_decided_in_this_method": false}, "notes_on_the_results": {"notes": ["They are fitted to E = −Σ J e·e over pairs of unit vectors, so a positive J favours parallel spins. There are 7 couplings, out to 7.3 Å, which take in those of longer bonds. Of the couplings, 3 are too small to tell from none, and taken as none. The fit has no separate term for one bond within that reach, at 7.30 Å, so its coupling is either missing or taken in by others. The fit misses the energies by 0.01 meV per spin, where those energies span 0.21 meV per spin.", "All of one atom's couplings add up to: V +0.22 meV.", "In the model this order is stable against every small turn, so no spiral, canting or other order lies lower.", "The magnons are from linear spin-wave theory without anisotropy. Their stiffness is the geometric mean of three principal values that run from 0.54 to 1.5 meV Å².", "The remaining notes are on the crystal's structure and ground state.", "The magnetic order is undecided, since the lowest states are too close to rank with confidence."]}, "run_times": {"this_property": ["r²SCAN+U+rVV10 single point, 14 runs (spin-polarised): from 15 s (64 atoms, 24 k-points) to 61 s (128 atoms, 12 k-points) on 16 vCPUs, summing to 7.9 min.", "UppASD, classical Heisenberg Monte Carlo temperature scan with the model's ground state and spin waves (4 spins and 14 couplings per cell, supercells of some thousands of spins): 15 s on 16 vCPUs (Intel Xeon).", "Together these used 2.2 vCPU-hours."]}}